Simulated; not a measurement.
{"formula": "RbCrP2Se6S", "space_group": "C2", "property": "magnetic ordering temperature, exchange couplings and magnons", "method": {"name": "r²SCAN+rVV10 fit to collinear orders' energies, with a classical Monte Carlo", "program": "The DFT code and UppASD 6.0.2", "known_error": "On insulators in our tests, it came within a quarter of the measured ordering temperature for 8 of 17, and was mostly too high."}, "notes": ["The couplings are from the energies of collinear orders, with the relaxed crystal held. 10 runs were made, in cells of up to 22 atoms. The k-meshes have 18 to 24 points.", "The Curie–Weiss temperature is much rougher than an ordering temperature, and can have the wrong sign where couplings compete.", "A coupling's neighbours are the number of such pairs that an atom of its first site has, on average.", "With the same couplings, quantum spins S would have mean-field and Curie–Weiss temperatures (S + 1)/S times as large as these classical ones.", "For Cr, Mn, Fe and Ni, r²SCAN's couplings are about 1.2 to 2.2 times too strong (judging by Alaei et al., arXiv:2504.15764). Classical spins order too low, which partly hides that in the temperature.", "The remaining notes are on the crystal's structure and ground state.", "Without a U, the gap in r²SCAN+rVV10 of a compound with moments on an open d shell can be several times too narrow.", "r²SCAN+rVV10 can choose the wrong magnetic order, or give one to a crystal that really has none."], "caution": "Some of these results are doubtful; see the notes after them.", "structure": {"cell": {"a": 8.91, "b": 10.176, "c": 6.601, "beta": 98.9}, "sites": [["Rb", "2a", 0, 0, 0], ["Cr", "2b", 0, 0.5597, 0.5], ["P", "4c", 0.1981, 0.2131, 0.5748], ["Se", "4c", 0.1466, 0.3898, 0.7371], ["Se", "4c", 0.1591, 0.5812, 0.2168], ["Se", "4c", 0.1835, 0.73, 0.69], ["S", "2b", 0, 0.0913, 0.5]], "relaxed_in": "r²SCAN+rVV10", "starting_structure": "a calculated one from the Open Quantum Materials Database"}, "values": {"neel_temperature_K": 8.9, "mean_field_temperature_K": 17, "curie_weiss_temperature_K": -21, "model_keeps_the_order": true, "magnon_bandwidth_meV": null, "mean_spins_with_what_they_induce_μB": {"Cr": 3.0}, "chief_couplings": [{"pair": "Cr–Cr", "distance_Å": 6.6, "neighbours": 2, "spins": "parallel", "J_meV": 0.45}, {"pair": "Cr–Cr", "distance_Å": 6.76, "neighbours": 4, "spins": "opposed", "J_meV": -1.23}, {"pair": "Cr–Cr", "distance_Å": 8.91, "neighbours": 2, "spins": "parallel", "J_meV": -0.74}]}, "ground_state": {"method": "r²SCAN+rVV10", "program": "dft", "energy_above_hull_meV_per_atom": 4, "magnetic_order": "antiferromagnetic"}, "notes_on_the_results": {"notes": ["They are fitted to E = −Σ J e·e over pairs of unit vectors, so a positive J favours parallel spins. There are 4 couplings, out to 9.0 Å, which take in those of longer bonds. Of the couplings, 1 is too small to tell from none, and taken as none. The fit misses the energies by 0.16 meV per spin, where those energies span 5.7 meV per spin. So large a misfit could hide weak couplings that matter, so the results are rough.", "All of one atom's couplings add up to: Cr +4.33 meV. In such a sum each counts as positive where it favours this order. In the model, parallel spins lie 4.9 meV per spin above this order, with the structure held.", "Cooled in UppASD, the model ends in a spiral or canted state, 0.04 meV per spin below this order. That gain is only 1.9% of the cooled state's energy. In that state the Cr–Cr pairs at 6.76 Å that are opposed in this order have a mean cosine of −0.84, and the Cr–Cr pairs at 8.91 Å that are parallel in this order have a mean cosine of +0.42. That is so near to this order that it counts as the same.", "Since this order isn't stable in the model, it has no magnons."]}, "run_times": {"this_property": ["r²SCAN+rVV10 single point, 10 runs (22 atoms, spin-polarised): from 9 s to 43 s (both of those: 20 k-points) on 16 vCPUs, summing to 4.2 min.", "UppASD, classical Heisenberg Monte Carlo temperature scan with the model's ground state (2 spins and 8 couplings per cell, supercells of some thousands of spins): 31 s on 16 vCPUs (AMD EPYC).", "Together these used 75 vCPU-minutes."]}}